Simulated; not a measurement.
{"series": "Guests making the same hops into vacancies of amorphous Ir₄₅Ta₅₅, in which only the guest changes", "guest": "P", "host": "amorphous Ir₄₅Ta₅₅", "what": "One P atom on a site of Ir or Ta, hopping into a vacancy of that site's element beside it. A real glass needn't diffuse by vacancies, which can close up, above all when it's warm.", "method": "Plane-wave PAW DFT in our DFT code, in neutral cells at the host's own lattice, with a Gaussian smearing of 0.1 eV and no vibrational terms. r²SCAN relaxed the atoms to about 0.025 eV/Å, and ran climbing-image elastic bands to 0.06, at the one k-point (¼, ¼, ¼) and without the program's default test that a top has only one unstable direction. Its energies are single points with a search for lower electronic states, on a shifted 2×2×2 mesh, with a smooth cutoff centred on 570 eV, and are extrapolated to no smearing. PBEsol and RPBE have the same structures, scaled to the host's volume in that functional, with no relaxation or search of their own, so a very low barrier can come out negative. They start from r²SCAN's state, or for a foreign guest from V to Ni afresh, with a moment on it.", "search": "The learned potential PET-MAD-S 1.6 tried 24 random vacancies, each with up to three of its nearest like atoms. 20 stayed open at both ends of a hop with a barrier, and each took its easiest such hop. r²SCAN ran 12 of them for the host's own atom, and these are among those that it confirmed. So they aren't a fair sample of all its sites, and probably favour that atom over a guest. A guest starts from that atom's band. The potential also relaxed three bowed paths for it, and r²SCAN ran the lowest that went another way, if that was about as low. Other neighbours' hops, and the vacancy's way back round the guest, weren't tried.", "definitions": "The substitution energy is that of exchanging a host atom for the guest, with both elements as reservoirs. It and the binding count from any lower state to which the host relaxed once its atom was put back (host_settled_by_eV). A vacancy's formation energy is against its own element too. The binding is positive where the guest makes the vacancy cheaper to form. The barrier is the path's top over its start. The activation over the host's own atom is the guest's barrier, less that atom's on the same hop and less the binding. An element's reference is its crystal, relaxed in each functional: black P, which swells by over 30% in RPBE; face-centred cubic Ir; body-centred cubic Ta. A rate is (kT/h) exp(−barrier/kT), with that prefactor assumed, for a guest that is already at the start. It ignores the hop back, and so is no rate of diffusion. Neighbours lie within 0.45 Å of the sum of the two covalent radii. Charges and volumes are Bader's, and are null where the program warned of unstable basins at or beside the guest, and for Be, whose charges proved erratic. Moments are Hirshfeld's, and in a host that is otherwise no magnet a small one on the cell alone may be an artefact. atoms_near lists those within 3.6 Å of the guest, by their x, y and z from it in Å. band is at the one k-point, and gives each image's distance of the guest from its start in Å, and its energy in eV. Of the other bands, an unfinished one was usually stopped as too high, so its top is no saddle, and one to no well ends under 0.05 eV below its top. band's_warnings are the program's own codes. estimated_change_at_a_relaxed_volume_eV comes from the pressures and the bulk modulus, and isn't included in any value.", "lab_check": "This missed its check. In 14 cases in glasses of metals alone, changes between guests in the main method's mean activation over the host's own atom were set against those in measured activation energies of diffusion (Hahn et al., 1987; Dörner and Mehrer, 1991; Sharma et al., 1994; Faupel et al., 2003). They were off by a mean of 0.28 eV, or 99% of their measured size, and 3 of the 6 over 0.3 eV had the right sign. No barrier, binding, substitution energy or vacancy's energy was checked by itself.", "known_errors": "Sites differ, and one guest's barriers in one host scatter by a median 60% of their mean. A missed path leaves a barrier too high. Twice as many bowed paths from another seed moved 48 barriers by a mean of 0.000 eV (0.0% of their mean size). Going from the one k-point to the mesh moved 1309 barriers of voids and vacancies by a mean of 0.05 eV (5% of their mean size), and a 3×3×3 mesh then moved 16 voids' barriers by a mean of 0.02 eV (1% of their mean size). VASP's r²SCAN, on the same structures, differed from 23 barriers by a mean of 0.005 eV (0.5% of their mean size). The test of a top's order left 13 voids' barriers unchanged, 12 of them in metallic glasses. Three more, in trial cells of nitrides, gave no comparison, as the repeat found a lower start. No larger cell was tried.", "the_host": {"cells": "3 periodic cells with no surface, chosen from four or five for a low energy and no strong Bragg peak, though so small a cell can be partly ordered or demixed. Learned potentials quenched them from the melt (NEP89, under 1 GPa, at about 40 and 100 K/ps; PET-MAD-S 1.6 at about 70 K/ps). The learned PET-MAD-S 1.6 annealed each briefly and kept whichever of 630 or more local disturbances, swaps of unlike atoms among them, lowered it, and r²SCAN relaxed it to about zero stress. Such a glass can still settle further, and a deposited film can be more porous, less pure or crystalline.", "atoms_in_a_cell": {"Ir": 45, "Ta": 55}, "in_r²SCAN_without_spin": {"density_g_cm3": 18.39, "one_cell's_rough_bulk_modulus_GPa": 260, "states_at_the_Fermi_level_per_eV_and_atom": 0.63, "mean_Bader_charges_e": {"Ir": -1.43, "Ta": 1.17}}}, "over_the_hops": {"on_Ir_sites": {"substitution_energy_eV": {"count": 2, "mean": {"r²SCAN": 0.36, "PBEsol": 0.06, "RPBE": 0.38}, "r²SCAN's_range": [0.35, 0.38], "r²SCAN's_standard_error": 0.01, "methods'_agreement_beyond_0.05_eV": {"on_each_member's_sign": {"agree": 1, "disagree": 0, "too_close_to_tell": 1}, "on_each_pair's_order": {"agree": 0, "disagree": 0, "too_close_to_tell": 1}}}, "binding_to_the_vacancy_eV": {"count": 1, "mean": {"r²SCAN": 0.3, "PBEsol": 0.14, "RPBE": 0.27}, "methods'_agreement_beyond_0.05_eV": {"on_each_member's_sign": {"agree": 1, "disagree": 0}}}, "barrier_eV": {"count": 1, "mean": {"r²SCAN": 0.11, "PBEsol": 0.13, "RPBE": 0.11}, "methods'_agreement_beyond_0.05_eV": {"on_each_member's_sign": {"agree": 1, "disagree": 0}}}, "activation_over_the_host's_own_atom_eV": {"count": 1, "mean": {"r²SCAN": -1.51, "PBEsol": -1.46, "RPBE": -1.35}, "methods'_agreement_beyond_0.05_eV": {"on_each_member's_sign": {"agree": 1, "disagree": 0}}}}, "on_Ta_sites": {"substitution_energy_eV": {"count": 2, "mean": {"r²SCAN": -0.5, "PBEsol": -0.73, "RPBE": -0.37}, "r²SCAN's_range": [-0.78, -0.23], "r²SCAN's_standard_error": 0.28, "methods'_agreement_beyond_0.05_eV": {"on_each_member's_sign": {"agree": 2, "disagree": 0}, "on_each_pair's_order": {"agree": 1, "disagree": 0}}}, "binding_to_the_vacancy_eV": {"count": 1, "mean": {"r²SCAN": -0.59, "PBEsol": -0.57, "RPBE": -0.52}, "methods'_agreement_beyond_0.05_eV": {"on_each_member's_sign": {"agree": 1, "disagree": 0}}}, "barrier_eV": {"count": 2, "mean": {"r²SCAN": 0.67, "PBEsol": 0.64, "RPBE": 0.65}, "r²SCAN's_range": [0.6, 0.73], "r²SCAN's_standard_error": 0.06, "methods'_agreement_beyond_0.05_eV": {"on_each_member's_sign": {"agree": 2, "disagree": 0}, "on_each_pair's_order": {"agree": 1, "disagree": 0}}}, "activation_over_the_host's_own_atom_eV": {"count": 1, "mean": {"r²SCAN": 0.52, "PBEsol": 0.65, "RPBE": 0.47}, "methods'_agreement_beyond_0.05_eV": {"on_each_member's_sign": {"agree": 1, "disagree": 0}}}}}, "hops": [{"hop": 1, "cell": 1, "between_sites_of": "Ta", "no_binding": "The guest's places with and without the vacancy are 1.3 Å apart, so the difference between two sites might count as binding.", "doubts": ["Some of these results are doubtful; see the notes after them."], "barrier_eV": {"r²SCAN": 0.6, "PBEsol": 0.53, "RPBE": 0.61}, "end_over_start_eV": {"r²SCAN": 0.65, "PBEsol": 0.55, "RPBE": 0.65}, "substitution_energy_eV": {"r²SCAN": -0.78, "PBEsol": -0.98, "RPBE": -0.64}, "barrier_of_the_host's_own_atom_eV": {"r²SCAN": 0.3, "PBEsol": 0.21, "RPBE": 0.27}, "vacancy's_formation_energy_with_no_guest_eV": {"r²SCAN": 1.76, "PBEsol": 1.9, "RPBE": 1.63}, "log10_of_the_hop's_rate_per_s": {"100 °C": {"r²SCAN": 4.8, "PBEsol": 5.8, "RPBE": 4.7, "spread": 1.1}, "400 °C": {"r²SCAN": 8.6, "PBEsol": 9.2, "RPBE": 8.6, "spread": 0.6}}, "in_r²SCAN": {"with_no_vacancy": {"distance_from_the_site_Å": 0.3, "neighbours": {"Ir": {"count": 4, "shortest_Å": 2.37, "mean_Å": 2.6}, "Ta": {"count": 5, "shortest_Å": 2.56, "mean_Å": 2.72}}, "charge_e": -0.76, "volume_Å³": 14.8, "moment_μB": 0.0}, "at_the_start": {"neighbours": {"Ir": {"count": 3, "shortest_Å": 2.36, "mean_Å": 2.4}, "Ta": {"count": 3, "shortest_Å": 2.59, "mean_Å": 2.82}}, "charge_e": -0.36, "volume_Å³": 16.6, "moment_μB": 0.0, "atoms_near": "Ir -0.08 1.29 1.97; Ir 1.43 1.40 -1.28; Ir -1.09 2.15 -0.57; Ta -2.51 0.07 0.66; Ta -0.94 -2.39 0.69; Ir 0.15 -1.29 2.75; Ta 3.10 -0.45 -0.65; Ir 2.57 1.66 1.09; Ir 1.62 -2.76 -0.66"}, "at_the_top": {"neighbours": {"Ir": {"count": 3, "shortest_Å": 2.36, "mean_Å": 2.53}, "Ta": {"count": 4, "shortest_Å": 2.65, "mean_Å": 2.91}}, "charge_e": -0.35, "volume_Å³": 16.8, "moment_μB": 0.0, "atoms_near": "Ir 1.15 2.05 -0.16; Ir 1.56 -1.79 0.48; Ta -0.89 -2.34 -0.88; Ta -1.11 -1.57 1.87; Ir -1.24 -0.42 -2.48; Ir -3.01 -0.86 -0.10; Ta -2.34 0.98 1.88; Ta 3.07 0.56 0.49; Ir -1.24 3.11 0.56; Ir -0.48 2.61 -2.13; Ir 1.35 -1.79 -2.68; Ir -2.95 1.71 -1.09"}, "moving_most_across_the_top": "Ir, 2.8 Å from the guest", "at_the_end": {"neighbours": {"Ir": {"count": 3, "shortest_Å": 2.38, "mean_Å": 2.45}, "Ta": {"count": 4, "shortest_Å": 2.72, "mean_Å": 2.94}}, "charge_e": -0.3, "volume_Å³": 16.2, "moment_μB": 0.0}, "jump_Å": 1.42, "neighbours_left_behind": 2, "other_atoms_that_moved_over_1_Å": [], "band": [[0.0, 0.0], [0.1, 0.07], [0.6, 0.35], [1.1, 0.33], [1.4, 0.34], [1.5, 0.6], [1.4, 0.57]], "moved_with_spin": false, "rise_in_the_cell's_pressure_from_start_to_top_GPa": -0.62, "estimated_change_at_a_relaxed_volume_eV": {"barrier": -0.06}}, "notes_on_the_results": {"doubts": ["The end lies under 0.05 eV below the top, on the band or in the single points, so the guest may fall straight back."]}}, {"hop": 2, "cell": 1, "between_sites_of": "Ta", "barrier_eV": {"r²SCAN": 0.73, "PBEsol": 0.76, "RPBE": 0.69}, "end_over_start_eV": {"r²SCAN": 0.61, "PBEsol": 0.7, "RPBE": 0.62}, "substitution_energy_eV": {"r²SCAN": -0.23, "PBEsol": -0.48, "RPBE": -0.1}, "binding_to_the_vacancy_eV": {"r²SCAN": -0.59, "PBEsol": -0.57, "RPBE": -0.52}, "activation_over_the_host's_own_atom_eV": {"r²SCAN": 0.52, "PBEsol": 0.65, "RPBE": 0.47}, "barrier_of_the_host's_own_atom_eV": {"r²SCAN": 0.8, "PBEsol": 0.68, "RPBE": 0.75}, "vacancy's_formation_energy_with_no_guest_eV": {"r²SCAN": 2.48, "PBEsol": 2.58, "RPBE": 2.29}, "log10_of_the_hop's_rate_per_s": {"100 °C": {"r²SCAN": 3.0, "PBEsol": 2.6, "RPBE": 3.6, "spread": 1.0}, "400 °C": {"r²SCAN": 7.7, "PBEsol": 7.4, "RPBE": 8.0, "spread": 0.6}}, "in_r²SCAN": {"with_no_vacancy": {"distance_from_the_site_Å": 0.4, "neighbours": {"Ir": {"count": 3, "shortest_Å": 2.53, "mean_Å": 2.58}, "Ta": {"count": 8, "shortest_Å": 2.57, "mean_Å": 2.8}}, "charge_e": -1.06, "volume_Å³": 15.5, "moment_μB": 0.0}, "at_the_start": {"neighbours": {"Ir": {"count": 3, "shortest_Å": 2.54, "mean_Å": 2.58}, "Ta": {"count": 7, "shortest_Å": 2.63, "mean_Å": 2.84}}, "charge_e": -0.81, "volume_Å³": 17.2, "moment_μB": 0.0, "atoms_near": "Ir -0.63 -1.27 2.11; Ir -1.39 1.48 1.59; Ir 1.76 -0.92 -1.70; Ta 0.46 2.58 0.19; Ta -1.90 1.18 -1.48; Ta 1.75 -1.89 0.87; Ta 2.57 0.90 0.05; Ta 1.23 0.68 2.53; Ta -2.91 -0.46 0.76; Ta 0.84 1.69 -2.54; Ir -0.71 -0.71 -3.18"}, "at_the_top": {"neighbours": {"Ir": {"count": 2, "shortest_Å": 2.46, "mean_Å": 2.69}, "Ta": {"count": 4, "shortest_Å": 2.51, "mean_Å": 2.72}}, "charge_e": -0.71, "volume_Å³": 18.9, "moment_μB": 0.0, "atoms_near": "Ir 0.15 0.00 2.45; Ta -2.09 -0.32 -1.36; Ta 2.42 -0.50 0.99; Ta -2.21 0.90 1.24; Ir 2.48 0.60 -1.42; Ir 0.01 0.55 -2.88; Ta -1.14 2.57 -1.13; Ir 1.66 -2.91 -0.21; Ir -0.55 2.78 1.94; Ta -1.85 -2.08 2.13"}, "moving_most_across_the_top": "the guest", "at_the_end": {"neighbours": {"Ir": {"count": 3, "shortest_Å": 2.47, "mean_Å": 2.54}, "Ta": {"count": 5, "shortest_Å": 2.67, "mean_Å": 2.87}}, "charge_e": -0.58, "volume_Å³": 17.5, "moment_μB": 0.0}, "jump_Å": 2.77, "neighbours_left_behind": 7, "other_atoms_that_moved_over_1_Å": [], "band": [[0.0, 0.0], [0.1, 0.09], [0.7, 0.33], [1.2, 0.54], [1.5, 0.73], [2.1, 0.7], [2.8, 0.6]], "moved_with_spin": false, "rise_in_the_cell's_pressure_from_start_to_top_GPa": -0.26, "estimated_change_at_a_relaxed_volume_eV": {"barrier": -0.02}}}, {"hop": 3, "cell": 2, "between_sites_of": "Ir", "barrier_eV": {"r²SCAN": 0.11, "PBEsol": 0.13, "RPBE": 0.11}, "end_over_start_eV": {"r²SCAN": -0.84, "PBEsol": -0.73, "RPBE": -0.73}, "substitution_energy_eV": {"r²SCAN": 0.38, "PBEsol": 0.13, "RPBE": 0.36}, "binding_to_the_vacancy_eV": {"r²SCAN": 0.3, "PBEsol": 0.14, "RPBE": 0.27}, "activation_over_the_host's_own_atom_eV": {"r²SCAN": -1.51, "PBEsol": -1.46, "RPBE": -1.35}, "barrier_of_the_host's_own_atom_eV": {"r²SCAN": 1.31, "PBEsol": 1.44, "RPBE": 1.19}, "vacancy's_formation_energy_with_no_guest_eV": {"r²SCAN": 3.1, "PBEsol": 3.02, "RPBE": 2.92}, "log10_of_the_hop's_rate_per_s": {"100 °C": {"r²SCAN": 11.5, "PBEsol": 11.2, "RPBE": 11.4, "spread": 0.3}, "400 °C": {"r²SCAN": 12.4, "PBEsol": 12.2, "RPBE": 12.3, "spread": 0.2}}, "in_r²SCAN": {"with_no_vacancy": {"distance_from_the_site_Å": 0.4, "neighbours": {"Ir": {"count": 4, "shortest_Å": 2.55, "mean_Å": 2.61}, "Ta": {"count": 6, "shortest_Å": 2.59, "mean_Å": 2.75}}, "charge_e": -0.89, "volume_Å³": 15.5, "moment_μB": 0.0}, "at_the_start": {"neighbours": {"Ir": {"count": 2, "shortest_Å": 2.43, "mean_Å": 2.58}, "Ta": {"count": 5, "shortest_Å": 2.5, "mean_Å": 2.59}}, "charge_e": -1.18, "volume_Å³": 17.6, "moment_μB": 0.0, "atoms_near": "Ir -1.95 -1.18 0.87; Ta 0.78 1.95 -1.36; Ta 0.62 -2.42 -0.14; Ta -1.27 -0.38 -2.13; Ta 2.35 -0.04 0.96; Ir 0.06 -1.01 2.52; Ta -2.60 1.27 0.24; Ir 0.92 2.84 1.05; Ta 0.55 1.38 3.11"}, "at_the_top": {"neighbours": {"Ta": {"count": 5, "shortest_Å": 2.42, "mean_Å": 2.47}}, "charge_e": -1.41, "volume_Å³": 18.7, "moment_μB": 0.0, "atoms_near": "Ta -0.08 -2.31 0.69; Ta -1.92 -0.21 -1.45; Ta 0.37 2.24 -0.85; Ta 1.72 0.13 1.71; Ta 1.93 -0.96 -1.52; Ir -2.60 -1.12 1.48; Ir 0.27 2.80 1.70; Ir -0.71 -1.06 3.22; Ta 0.09 0.51 -3.48; Ta -0.17 -2.74 -2.20"}, "moving_most_across_the_top": "the guest", "at_the_end": {"neighbours": {"Ta": {"count": 8, "shortest_Å": 2.55, "mean_Å": 2.67}}, "charge_e": -1.65, "volume_Å³": 19.2, "moment_μB": 0.0}, "jump_Å": 1.99, "neighbours_left_behind": 3, "other_atoms_that_moved_over_1_Å": [], "band": [[0.0, 0.0], [0.1, 0.04], [0.1, 0.07], [0.4, 0.14], [0.9, 0.18], [1.4, -0.01], [1.7, -0.38], [1.8, -0.45], [1.9, -0.52], [1.9, -0.73], [2.0, -0.82]], "moved_with_spin": false, "rise_in_the_cell's_pressure_from_start_to_top_GPa": 0.1, "estimated_change_at_a_relaxed_volume_eV": {"barrier": 0.0}}}, {"hop": 4, "cell": 3, "between_sites_of": "Ir", "no_barrier": "The guest hardly rests at its start, as its path rises by under 0.05 eV, on the band or in the single points.", "no_binding": "The pair falls from its start with hardly any barrier, so that is no resting place.", "substitution_energy_eV": {"r²SCAN": 0.35, "PBEsol": 0.0, "RPBE": 0.39}, "barrier_of_the_host's_own_atom_eV": {"r²SCAN": 0.81, "PBEsol": 0.84, "RPBE": 0.77}, "vacancy's_formation_energy_with_no_guest_eV": {"r²SCAN": 2.31, "PBEsol": 2.32, "RPBE": 2.15}, "in_r²SCAN": {"with_no_vacancy": {"distance_from_the_site_Å": 0.4, "neighbours": {"Ir": {"count": 3, "shortest_Å": 2.4, "mean_Å": 2.54}, "Ta": {"count": 6, "shortest_Å": 2.58, "mean_Å": 2.79}}, "charge_e": -0.91, "volume_Å³": 16.7, "moment_μB": 0.0}, "at_the_start": {"neighbours": {"Ir": {"count": 2, "shortest_Å": 2.39, "mean_Å": 2.42}, "Ta": {"count": 6, "shortest_Å": 2.56, "mean_Å": 2.75}}, "charge_e": -1.0, "volume_Å³": 18.0, "moment_μB": 0.0, "atoms_near": "Ir 0.35 -0.55 2.30; Ir -0.46 -1.20 -2.08; Ta -1.66 1.45 -1.31; Ta -0.52 2.07 1.65; Ta 0.04 -2.67 0.42; Ta 0.99 0.97 -2.40; Ta -2.59 0.24 1.27; Ta 2.29 1.13 1.38; Ta 0.63 3.43 -0.59"}}}], "run_times": ["r²SCAN relaxations and elastic bands in our DFT code, for a hop into a vacancy, 3 runs (99 atoms): 33 to 50 s each on one H200.", "searches for lower electronic states, and single points in r²SCAN, PBEsol and RPBE, in our DFT code, 6 runs (99 to 100 atoms): 58 to 162 s each on one H200.", "a search for paths on the learned potential PET-MAD-S 1.6, 4 runs (99 atoms): 440 to 870 s each on 4 vCPUs (AMD EPYC, Intel Xeon).", "r²SCAN relaxations and elastic bands in our DFT code, for a hop into a vacancy, 5 runs (99 atoms): 38 to 127 s each on one H100.", "searches for lower electronic states, and single points in r²SCAN, PBEsol and RPBE, in our DFT code, 9 runs (99 to 100 atoms): 60 to 171 s each on one H100.", "r²SCAN relaxations in our DFT code, of a guest on the host's site, 4 runs (100 atoms): 514 to 703 s each on 8 vCPUs (AMD EPYC 9755).", "r²SCAN relaxation of an element's crystal in our DFT code, 3 runs (1 to 4 atoms): 9 to 44 s each on 8 vCPUs (AMD EPYC, AMD EPYC 9755).", "PBEsol relaxation of an element's crystal in our DFT code, 3 runs (1 to 4 atoms): 7 to 36 s each on 8 vCPUs (AMD EPYC, AMD EPYC 9755).", "RPBE relaxation of an element's crystal in our DFT code, 3 runs (1 to 4 atoms): 7 to 78 s each on 8 vCPUs (AMD EPYC, AMD EPYC 9755)."]}